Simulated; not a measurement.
{"formula": "C10H6Cl4CuF2N2", "space_group": "P-1", "property": "magnetic ground state among collinear orders", "method": {"name": "r²SCAN+rVV10", "program": "dft", "known_error": "On insulators without a U in our tests, it told rightly whether a magnet has a net moment or is an antiferromagnet in 124 of 135, missed measured ordered moments by 0.4 μB on average, and gave an order to 9 of 22 that really have none. Its competing phases and elements may have used any of our builds. Put on one zero, their energies agreed within 0.13 meV per atom in nine of ten, but about one magnetic run in fifty ended in another state."}, "notes": ["The moments are spins alone, and a site's is that within a sphere whose radius is about 0.4 of its atom's shortest bond.", "A label such as N1 counts that element's sites, in the structure's order.", "r²SCAN binds monovalent Cu in halides too weakly against divalent Cu and the metal, by 0.3 to 0.5 eV for each Cu atom in our tests against measurement. So it makes the real CuCl, CuBr and CuI unstable, and halides with less Cu too stable.", "Without a U, the gap in r²SCAN+rVV10 of a compound with moments on an open d shell can be several times too narrow."], "caution": "Some of these results are doubtful; see the notes after them.", "structure": {"cell": {"a": 7.299, "b": 8.711, "c": 10.383, "alpha": 86.92, "beta": 84.3, "gamma": 82.22}, "sites": [["Cu", "2i", 0.1278, 0.3825, 0.1191], ["C", "2i", -0.0078, 0.3497, 0.7242], ["C", "2i", 0.089, 0.2588, 0.6288], ["C", "2i", 0.1356, 0.5581, 0.642], ["C", "2i", 0.2136, 0.318, 0.5367], ["C", "2i", 0.2365, 0.4723, 0.5433], ["C", "2i", 0.2524, 0.0918, 0.9902], ["C", "2i", 0.3331, 0.988, 0.8975], ["C", "2i", 0.3822, 0.2964, 0.8855], ["C", "2i", 0.4434, 0.0435, 0.7941], ["C", "2i", 0.4689, 0.1982, 0.7914], ["N", "2i", 0.018, 0.4985, 0.7315], ["N", "2i", 0.2708, 0.2421, 0.9833], ["H", "2i", 0.1052, 0.6955, 0.2029], ["H", "2i", 0.2869, 0.249, 0.4593], ["H", "2i", 0.3272, 0.5264, 0.4711], ["H", "2i", 0.3116, 0.8671, 0.9072], ["H", "2i", 0.4001, 0.4181, 0.8831], ["H", "2i", 0.4876, 0.0336, 0.2793], ["Cl", "2i", 0.127, 0.0262, 0.1263], ["Cl", "2i", 0.1474, 0.6336, 0.9697], ["Cl", "2i", 0.1536, 0.7524, 0.6454], ["Cl", "2i", 0.3876, 0.3637, 0.2234], ["F", "2i", 0.0599, 0.1103, 0.6263], ["F", "2i", 0.4191, 0.7455, 0.3047]], "relaxed_in": "r²SCAN+rVV10", "starting_structure": "a measured one from the Crystallography Open Database"}, "values": {"magnetic_order": "antiferromagnetic", "kind_of_order_is_decided_in_this_method": true, "net_moment_μB_per_formula_unit": 0.0, "site_moments_μB": {"Cu": [0.61, -0.61], "N1": [0.05, -0.05], "N2": [0.05, -0.05], "Cl2": [0.08, -0.08], "Cl4": [0.1, -0.1]}, "list_of_orders": [{"order": "the ground state's order (spins opposed in all of the Cu–Cu pairs at 3.62 Å, all at 6.30 Å, all at 7.75 Å and all at 8.25 Å)", "energy_meV_per_magnetic_atom": -1.7}, {"order": "spins opposed in all of the Cu–Cu pairs at 3.62 Å, all at 6.30 Å, all at 7.75 Å and none at 8.25 Å", "energy_meV_per_magnetic_atom": -1.7}, {"order": "spins opposed in all of the Cu–Cu pairs at 3.62 Å, all at 6.30 Å, none at 7.75 Å and all at 8.25 Å", "energy_meV_per_magnetic_atom": -1.6}, {"order": "spins opposed in all of the Cu–Cu pairs at 3.62 Å, none at 6.30 Å, all at 7.75 Å and all at 8.25 Å", "energy_meV_per_magnetic_atom": -1.5}, {"order": "parallel spins", "energy_meV_per_magnetic_atom": 0}]}, "ground_state": {"method": "r²SCAN+rVV10", "program": "dft", "energy_above_hull_meV_per_atom": 272}, "notes_on_the_results": {"notes": ["By their coarse meshes of k-points, the list's energies can be several meV off.", "Some of its opposed spins lie within one molecule or ion, so they may only be paired there, with no long-range order.", "Spins are opposed in all of the Cu–Cu pairs at 3.62 Å. The spins form alternating (0 1 −1) layers, 3.1 to 3.4 Å apart.", "This is the lowest state found from 17 collinear starts. The list's distances and energies, per Cu, are from rougher runs with fewer k-points, on the structure relaxed from parallel spins. With the full k-points, and relaxed only where that promised a gain, this state lies 1.7 meV per Cu below parallel spins. Relaxing this order promised next to no gain, so its structure is the one to which the parallel start relaxed. The list leaves out further states, from −1.5 up."]}}